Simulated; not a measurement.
{"formula": "Co2(CO3)Cl2", "space_group": "P2_1/m", "property": "relaxed structure and formation energy", "method": {"name": "r²SCAN+U+rVV10 (U = 2.3 eV on Co)", "program": "dft", "known_error": "On layered crystals in our tests, it missed measured formation enthalpies by 0.08 eV per atom and volumes by 1.9% on average. Its competing phases and elements may have used any of our builds. Put on one zero, their energies agreed within 0.13 meV per atom in nine of ten, but about one magnetic run in fifty ended in another state."}, "notes": ["DFT took every step of the relaxation. No distortion of lower symmetry was looked for, except any that an order of spins or orbitals brings, so the crystal may be unstable against one.", "The hull is built from a list of measured and predicted phases of these elements, in the same method. Most of those were relaxed by a learned potential and then loosely by DFT, which in a few left the potential's cell as it was.", "The energies of the metals with a U, and of O₂, F₂ and Cl₂, each have a shift that is fitted to measured formation enthalpies.", "A label such as Co1 counts that element's sites, in the structure's order.", "Its gap is called direct or indirect in the zone of the magnetic cell, which is twice as large as the crystal's primitive cell and folds its bands.", "In our tests on oxides, the gap in r²SCAN with a U missed measured ones by 0.5 eV on average, and was about as often too wide as too narrow.", "r²SCAN+U+rVV10 can choose the wrong magnetic order, or give one to a crystal that really has none."], "caution": "Some of these results are doubtful; see the notes after them.", "values": {"formation_energy_eV_per_atom": -1.176, "energy_above_hull_meV_per_atom": 163, "band_gap_eV": 2.25, "gap_is_direct": false, "least_direct_gap_eV": 2.27, "density_g_per_cm3": 3.57, "volume_Å3_per_atom": 14.48, "magnetic_order": "antiferromagnetic", "kind_of_order_is_decided_in_this_method": true, "net_moment_μB_per_formula_unit": 0.0, "dimensions_of_bonding": 2, "is_polar": false, "nearest_neighbours_Å": {"C–O": 1.29, "Co–O": 2.05, "Co–Cl": 2.17}, "neighbours": {"Co1": "4 O (2 at 2.05 and 2 at 2.11 Å) and 2 Cl at 2.40 Å [CoO₄Cl₂ octahedron, angles 83 to 97°]", "Co2": "2 O at 2.15 Å and 3 Cl (1 at 2.17, 1 at 2.41 and 1 at 2.45 Å) [distorted CoO₂Cl₃ trigonal bipyramid]", "C": "3 O at 1.29 Å", "O1 and O2": "1 C at 1.29 Å and 2 Co at 2.05 to 2.15 Å", "Cl1": "1 Co at 2.17 Å", "Cl2": "4 Co (2 at 2.40, 1 at 2.41 and 1 at 2.45 Å)"}, "shortest_distances_of_other_pairs_Å": {"Co–Co": 2.97}, "lowest_mixture_of_other_formulas": [{"formula": "CoCO3", "space_group": "R-3c", "share_of_atoms": 0.625, "formation_energy_eV_per_atom": -1.506, "structure_is_from": "the Materials Project"}, {"formula": "CoCl2", "space_group": "R-3m", "share_of_atoms": 0.375, "formation_energy_eV_per_atom": -1.06, "structure_is_from": "the Materials Project"}], "energy_above_that_mixture_meV_per_atom": 163, "lower_form_from_a_second_start": {"space_group": "P2_1/m", "cell": {"a": 4.784, "b": 5.88, "c": 8.266, "beta": 94.28}, "sites": [["Co", "2a", 0, 0, 0], ["Co", "2e", 0.3812, 0.25, 0.7201], ["C", "2e", 0.5276, 0.25, 0.1335], ["O", "2e", 0.2613, 0.25, 0.0966], ["O", "4f", 0.3361, 0.561, 0.8535], ["Cl", "2e", 0.263, 0.25, 0.4604], ["Cl", "2e", 0.8644, 0.25, 0.7791]]}}, "structure": {"cell": {"a": 4.761, "b": 5.947, "c": 8.343, "beta": 101.28}, "sites": [["Co", "2a", 0, 0, 0], ["Co", "2e", 0.2815, 0.25, 0.7213], ["C", "2e", 0.5553, 0.25, 0.1334], ["O", "2e", 0.2796, 0.25, 0.0954], ["O", "4f", 0.3058, 0.5631, 0.8528], ["Cl", "2e", 0.244, 0.25, 0.4575], ["Cl", "2e", 0.8056, 0.25, 0.7801]], "relaxed_in": "r²SCAN+U+rVV10 (U = 2.3 eV on Co)", "before_relaxation": {"source": "a calculated one from the Open Quantum Materials Database", "space_group": "P2_1/m", "cell": {"a": 4.804, "b": 6.004, "c": 8.213, "beta": 103.1}, "sites": [["Co", "2a", 0, 0, 0], ["Co", "2e", 0.2792, 0.25, 0.727], ["C", "2e", 0.5632, 0.25, 0.1356], ["O", "2e", 0.2859, 0.25, 0.0983], ["O", "4f", 0.2964, 0.5636, 0.8506], ["Cl", "2e", 0.2217, 0.25, 0.459], ["Cl", "2e", 0.7992, 0.25, 0.7778]]}}, "notes_on_the_results": {"notes": ["Through its 4 O and 2 Cl, Co1 shares edges with 4 Co, and corners with 2 Co (Co–Cl–Co 112°) and 4 C. Through its 2 O and 3 Cl, Co2 shares edges with 2 Co, and corners with 4 Co (Co–Cl–Co 112 to 157°) and 2 C. Through its 3 O, C shares corners with 6 Co.", "The strongest bonds, judged by their lengths, form layers, and the shortest contact between those is O–Cl at 3.06 Å.", "Started from a learned potential's guess instead, DFT relaxes the crystal into another form, with space group P2_1/m and 14.49 Å³ per atom, which is 6 meV per atom lower. That form is antiferromagnetic, with moments of up to 2.58 μB within atomic spheres.", "Neighbours in that form: Co1 has 4 O (2 at 2.05 and 2 at 2.11 Å) and 2 Cl at 2.40 Å [CoO₄Cl₂ octahedron, angles 81 to 99°]. Co2 has 2 O at 2.15 Å and 3 Cl (1 at 2.18, 1 at 2.33 and 1 at 2.56 Å) [distorted CoO₂Cl₃ trigonal bipyramid]. C has 3 O at 1.29 Å. O1 and O2 have 1 C at 1.29 Å and 2 Co at 2.05 to 2.15 Å. Cl1 has 1 Co at 2.18 Å. Cl2 has 4 Co (1 at 2.33, 2 at 2.40 and 1 at 2.56 Å). The shortest Co–Co distance is 2.94 Å.", "In that form the strongest bonds, judged by their lengths, form layers, and the shortest contact between those is O–Cl at 3.01 Å.", "The other values and the later notes are of the crystal, and not of that form.", "The formation energy is relative to Co's fitted energy, graphite, O₂'s fitted energy and Cl₂'s fitted energy.", "Another structure of this formula, one from OQMD in space group P2_1/m too, with much the same sites, lies 6 meV per atom below the crystal. That structure has a formation energy of −1.181 eV per atom and 14.5 Å³ per atom, and is listed with 16 atoms in its primitive cell. On its own mesh of k-points, that structure's gap is 2.2 eV in r²SCAN+U+rVV10 (a full calculation may find another magnetic order, and a gap that differs by about 1 eV).", "Occupations of the d shells' natural orbitals, out of 1 for each spin, with U = 2.3 eV on Co: Co1, majority 1.00 × 3, 0.99 × 2 and minority 0.99 × 2, 0.13, 0.12, 0.04; Co2, majority 1.00 × 3, 0.99 × 2 and minority 0.99 × 2, 0.14, 0.09, 0.08.", "The electrons with a U may settle in several states, and this is the lowest that a search found in this cell."]}, "run_times": {"relaxation_and_ground_state": ["The learned potential PET-OMat, first guess at the structure, which DFT may not use (16 atoms): 9 s on 4 vCPUs (Intel Xeon).", "r²SCAN+U+rVV10 single point, 14 runs (16 atoms, 40 k-points): from 13 s (light settings) to 35 s (spin-polarised) on 4 vCPUs (Intel Xeon), summing to 5.5 min.", "r²SCAN+U+rVV10 single point, 31 runs (spin-polarised, light settings): from 5 s (32 atoms, 12 k-points) to 37 s (32 atoms, 24 k-points) on 16 vCPUs, summing to 7.0 min.", "r²SCAN+U+rVV10 search for the lowest filling of the orbitals, 4 runs (spin-polarised, light settings): from 53 s (32 atoms, 9 k-points) to 3.6 min (16 atoms, 12 k-points) on 4 vCPUs (Intel Xeon), summing to 8.7 min.", "r²SCAN+U+rVV10 relaxation, 10 runs (spin-polarised): from 13 s (16 atoms, 40 k-points, 2 steps) to 70 s (32 atoms, 80 k-points, 6 steps) on 16 vCPUs, summing to 5.3 min.", "r²SCAN+U+rVV10 single point with band energies, 3 runs (32 atoms, 100 k-points, spin-polarised): from 42 s (bands at 17 k-points) to 81 s (bands at 64 k-points) on 16 vCPUs (Intel Xeon), summing to 3.2 min.", "Together these used 5.1 vCPU-hours."]}}